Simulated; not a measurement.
{"formula": "Rb3CdMn2Cl9", "space_group": "P-3m1", "property": "magnetic ground state among collinear orders", "method": {"name": "r²SCAN+U+rVV10 (U = 1.7 eV on Mn)", "program": "dft", "known_error": "On oxides and halides with a U in our tests, it told rightly whether a magnet has a net moment or is an antiferromagnet in 158 of 184, missed measured ordered moments by 0.3 μB on average, and gave an order to 10 of 11 that really have none. Its competing phases and elements may have used any of our builds. Put on one zero, their energies agreed within 0.13 meV per atom in nine of ten, but about one magnetic run in fifty ended in another state."}, "notes": ["The moments are spins alone, and a site's is that within a sphere whose radius is about 0.4 of its atom's shortest bond.", "In our tests on five chlorides and bromides, the gap in r²SCAN with a U was up to 1.5 eV too narrow."], "caution": "Some of these results are doubtful; see the notes after them.", "structure": {"cell": {"a": 7.185, "c": 8.801}, "sites": [["Rb", "1a", 0, 0, 0], ["Rb", "2d", "1/3", "2/3", 0.3337], ["Cd", "1b", 0, 0, 0.5], ["Mn", "2d", "1/3", "2/3", 0.8374], ["Cl", "3e", 0.5, 0, 0], ["Cl", "6i", 0.1696, 0.8304, 0.6708]], "relaxed_in": "r²SCAN+U+rVV10 (U = 1.7 eV on Mn)", "starting_structure": "a calculated one from the Alexandria database"}, "values": {"magnetic_order": "antiferromagnetic", "kind_of_order_is_decided_in_this_method": true, "net_moment_μB_per_formula_unit": 0.0, "site_moments_μB": {"Mn": [4.45, -4.45]}, "list_of_orders": [{"order": "the ground state's order (spins opposed in all of the Mn–Mn pairs at 5.04 Å and all at 7.24 Å)", "energy_meV_per_magnetic_atom": -26}, {"order": "spins opposed in all of the Mn–Mn pairs at 5.04 Å and none at 7.24 Å", "energy_meV_per_magnetic_atom": -23}, {"order": "spins opposed in 2/3 of the Mn–Mn pairs at 5.04 Å and 2/3 at 7.24 Å", "energy_meV_per_magnetic_atom": -19.8}, {"order": "spins opposed in 2/3 of the Mn–Mn pairs at 5.04 Å and 1/3 at 7.24 Å", "energy_meV_per_magnetic_atom": -18.6}, {"order": "parallel spins", "energy_meV_per_magnetic_atom": 0}]}, "ground_state": {"method": "r²SCAN+U+rVV10", "program": "dft", "energy_above_hull_meV_per_atom": 7}, "notes_on_the_results": {"notes": ["By their coarse meshes of k-points, the list's energies can be several meV off.", "Spins are opposed in all of the Mn–Mn pairs at 5.04 Å and in none at 7.18 Å. The spins form alternating (001) layers, 2.9 to 5.9 Å apart. The pairs that Cl bridges at over 140° are Mn–Cl–Mn at 5.04 Å (180°), all opposed.", "This is the lowest state found from eight collinear starts. The list's distances and energies, per Mn, are from rougher runs with fewer k-points, on the structure relaxed from parallel spins. With the full k-points, and relaxed only where that promised a gain, this state lies 25 meV per Mn below parallel spins. Relaxing this order promised next to no gain, so its structure is the one to which the parallel start relaxed. The list leaves out further states, from −12.6 up."]}}